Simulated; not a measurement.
{"formula": "NiSe2", "space_group": "Pa-3", "property": "orbital make-up of the electronic states", "method": {"name": "r²SCAN, with Löwdin's projections of the states", "program": "our DFT code", "known_error": "In our tests on 61 crystals, our DFT code and VASP agreed within 0.05 eV on a centre and 1 point on a share nine times in ten, but another choice of orbitals often changes a share by 10 to 60% of itself, and typically moves a centre by 0.1 eV, or by 0.3 for an early metal's d and 0.7 for a metal's p."}, "notes": ["Our DFT code projects the states on free atoms' orbitals, made orthogonal by Löwdin's method, and our own script averages over energy, so counts and shares are approximate.", "A shell's centre is the mean energy of the middle 80% of its filled states, over all its element's atoms, and its marks are the means around their 10% and 90% points. Its count includes its share of the bonds, so a formally empty shell has one too.", "Energies are from the valence-band top, and states are counted down to −12 eV, or −17 for Se 4p. A shell may have gaps between its marks, so its centre is a mean and needn't be a level. Weight in a distant band can pull a mark far out, and the centre too.", "The shares of the highest filled and the lowest empty state are means over any states that are degenerate with them. Those within 0.3 eV can differ, since a flatter band nearby can outweigh that state.", "The rest of the states lies in shells that aren't named, such as most elements' outer s, or in no orbital, as between the atoms. Most metals' empty p shells aren't projected on, so their neighbours' counts and shares take in part of that weight.", "These states are calculated without spin–orbit coupling, which would split Se 4p.", "The remaining notes are on the crystal's structure and ground state.", "r²SCAN's large moments can open a gap in a chalcogenide or pnictide of Fe, Co or Ni that is really a metal, as FeSe is, though a real gap may also be over twice as wide.", "r²SCAN can choose the wrong magnetic order, or give one to a crystal that really has none."], "caution": "The crystal's structure or ground state is in some doubt; see the notes after the results.", "structure": {"cell": {"a": 6.034}, "sites": [["Ni", "4a", 0, 0, 0], ["Se", "8c", 0.3861, 0.3861, 0.3861]], "relaxed_in": "r²SCAN", "starting_structure": "a measured one from the Crystallography Open Database"}, "values": {"filled_shells": {"Ni 3d": {"electrons_per_atom": 8.6, "centre_eV": -2.8, "lower_mark_eV": -4.7, "upper_mark_eV": -1.6}, "Se 4p": {"electrons_per_atom": 4.4, "centre_eV": -4.15, "lower_mark_eV": -7.0, "upper_mark_eV": -1.3}}, "shares_within_0.3_eV_of_the_valence_band_top_percent": {"Se 4p": 64, "Ni 3d": 32, "the rest": 4}, "shares_within_0.3_eV_of_the_conduction_band_bottom_percent": {"Ni 3d": 61, "Se 4p": 31, "the rest": 8}, "shares_of_the_highest_filled_state_percent": {"Se 4p": 67, "Ni 3d": 29, "the rest": 4}, "shares_of_the_lowest_empty_state_percent": {"Ni 3d": 68, "Se 4p": 24, "the rest": 8}}, "ground_state": {"method": "r²SCAN", "program": "our DFT code", "energy_above_hull_meV_per_atom": 0, "magnetic_order": "antiferromagnetic"}, "notes_on_the_results": {"notes": ["The remaining notes are on the crystal's structure and ground state.", "In its magnetic order, a distortion strains the crystal by up to 0.2% and shifts atoms by up to 0.02 Å, which is averaged out in the structure that is given."]}, "run_times": {"this_property": ["Our DFT code, r²SCAN single point with density of states (24 atoms, 75 k-points, 405-point k-mesh for the density of states, spin-polarised): 2.4 min on 16 vCPUs (AMD EPYC)."]}}